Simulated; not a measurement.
{"formula": "Gd6Zn23", "space_group": "Fm-3m", "property": "magnetic moments under pressure", "method": {"name": "r²SCAN, from cells of slightly less and more volume with the shape and atoms relaxed, at 0 K", "program": "dft", "known_error": "In our tests of r²SCAN on three strongly magnetic metals, the net moment's fall with pressure was within 12% of the measured one in two of them, but three times too small in YFe₂, and in 29 crystals whose d ln m/d ln V was 1 or more, another meta-GGA found no magnetic order in half, and typically differed by a factor of two in the rest."}, "notes": ["The remaining notes are on the crystal's structure and ground state.", "r²SCAN can choose the wrong magnetic order in a metal."], "caution": "The crystal's structure or ground state is in some doubt; see the notes after the results.", "structure": {"cell": {"a": 12.625}, "sites": [["Gd", "24e", 0.2912, 0, 0], ["Zn", "4a", 0, 0, 0], ["Zn", "24d", 0, 0.25, 0.25], ["Zn", "32f", 0.1239, 0.1239, 0.1239], ["Zn", "32f", 0.3269, 0.3269, 0.3269]], "relaxed_in": "r²SCAN", "starting_structure": "a calculated one from the Materials Project"}, "values": {"log_moment_slope_with_log_volume": 0.03, "hydrostatic_bulk_modulus_GPa": 80.8}, "ground_state": {"method": "r²SCAN", "program": "dft", "energy_above_hull_meV_per_atom": 20, "magnetic_order": "antiferromagnetic"}, "notes_on_the_results": {"notes": ["With 2% less and more volume (steps of 0.02 in ln V), and the shape and atoms relaxed, in the same magnetic order, the pressure changes by +1.69 and −1.54 GPa, which is a bulk modulus of 80.8 GPa.", "The integral of the spin density's size, which is 1.58 μB per atom, changes by −0.06% when squeezed and by +0.06% when stretched, so d ln m/d ln V is 0.03.", "The remaining notes are on the crystal's structure and ground state.", "In its magnetic order, a distortion strains the crystal by up to 0.2% and shifts atoms by up to 0.02 Å, which is averaged out in the structure that is given."]}, "run_times": {"this_property": ["r²SCAN relaxation in a fixed cell, 5 runs (29 atoms, 6×6×6 k-mesh, spin-polarised): from 70 s (1 step) to 5.8 min (3 steps) on 16 vCPUs, summing to 15 min."]}}